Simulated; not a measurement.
{"step": "C2H2* → 2 CH*", "face": "C54-TiSi₂(111)", "about": "Part of a network of reactions for the thermal atomic layer deposition of TiSi2 on itself. The slab was cut from the crystal at rev-vdW-DF2's lattice (a = 4.805, b = 8.267, c = 8.541 Å), and is 6.9 Å thick, with its lowest 42% of atoms held and Si outermost. In rev-vdW-DF2 it had the lowest surface energy of 26 endings of 9 low-index faces that aren't polar, each in its smallest cell, at chemical potentials midway between those of the film's equilibria with its two neighbouring solids. In rev-vdW-DF2's tests of this slab with Cl, CO and an adatom, a finer k-mesh than the energies' moved an energy of adsorption by up to 0.01 eV (1.1%), a wider cell (where the site was the same) by 0.006 eV (0.5%), and more held layers by 0.04 eV (3.5%), where the percentages are of those energies' mean size. The film is taken to be this form of the crystal, though it may grow in another, or be amorphous.", "method": "Plane-wave PAW DFT in our DFT code. rev-vdW-DF2 made the structures and vibrations, from starts that learned potentials proposed, and r²SCAN+rVV10, optB88-vdW and RPBE are single points on those structures. optB88-vdW is close kin to rev-vdW-DF2, so their agreement shows little, and RPBE has no dispersion, so it binds large fragments too weakly. A star marks what is adsorbed. Each fragment is alone in its cell on a clean face, where a film that grows is crowded and rough. Energies are electronic, with no zero-point energy unless they say so. The slab is Ti24Si48, with its lowest 30 atoms held, in a cell of 1.36 nm² by 22.5 Å, with a dipole correction. Its k-mesh is 2×2 shifted for structures and 3×3 for energies, which are extrapolated from a Gaussian smearing of 0.2 eV. Each energy had a search for lower electronic states. rev-vdW-DF2's also tested for a magnet, and the other methods have spin only where it found one. Wavenumbers are with the slab held still, so by the reduced mass the stretch of a bond to one of its atoms is too low, by up to about half where that atom is much the lighter. Reactants and products are each at their lowest found, and apart, from runs that aren't among those timed here. Free molecules and solids were relaxed in rev-vdW-DF2 too, in cells and meshes of their own, and each method has one cutoff for them and the slab. Atoms count as bonded within 1.22 times the sum of their covalent radii plus 0.1 Å, and hollows of different stacking aren't told apart.", "search": "The learned potential PET-MAD began 18 scans and 40 guesses with the bonds half made, and refined the lowest, which it also tried at 24 other places. Another learned potential climbed from 32 copies of the lowest tops. DFT tried 3 of the lowest paths, and a lower one may exist. Moves between sites and conformers are taken to be faster than the step. One calculator jumped between all these structures, which is the likely cause of any warning on its trajectory's energy.", "known_errors": ["Against 15 barriers of small molecules on Ru, Rh, Ir and NiAl, derived from measurements (three are those of functionals that match molecular beams, one of them RPBE), the mean absolute error was 0.41 eV (46% of the mean size) in rev-vdW-DF2, 0.50 (55%) in r²SCAN+rVV10, 0.35 (39%) in optB88-vdW and 0.16 (18%) in RPBE. On average rev-vdW-DF2 put the 7 from the gas 0.56 eV (77%) too low, the 5 splittings on the surface 0.29 eV (31%) too low and the 3 recombinations 0.28 eV (22%) too high. In rev-vdW-DF2, 29 differences between them of over 0.2 eV (0.87 on average) were 58% off, and 86% had the right sign. So rev-vdW-DF2 missed our pass mark (0.2 eV and 25%, with differences under 50% off and 85% right in sign). RPBE met it. Trends between faces are barely tested. No measured case had a halogen, a precursor or a large ligand, or was on Mo or a silicide.", "A random 162 steps were searched again on PET-MAD alone, about three times as hard and from another seed. In rev-vdW-DF2 its top was over 0.1 eV lower (about 14% of a typical barrier) in 24, and that much higher in 11. Only 10 of the lower ones were converged saddles that lead to the products, and those were at most 0.5 eV lower.", "As a test of the program alone, VASP made r²SCAN+rVV10 single points on the same structures for 1099 steps of smaller fragments without spin. Its barriers differed from our DFT code's by a mean 0.004 eV (0.6% of their mean size), and by at most 0.03."], "outcome": "The top is a saddle that was converged on DFT's forces, with a negative curvature along its mode. DFT relaxations from its two sides gave the structures before and after it. Those could stop at 0.05 eV/Å, so either may be a shelf and no true minimum.", "top_above_the_reactants_eV": {"rev-vdW-DF2": 1.2, "r²SCAN+rVV10": 1.28, "optB88-vdW": 1.27, "RPBE": 1.39, "range": "0.19 eV, 15% of their mean size (0.08 eV without RPBE)"}, "top_above_the_free_molecule_eV": {"rev-vdW-DF2": -1.27, "r²SCAN+rVV10": -1.33, "optB88-vdW": -1.16, "RPBE": -0.46, "range": "0.87 eV, 82% of their mean size (0.17 eV without RPBE)", "signs": "agree"}, "reaction_energy_eV": {"rev-vdW-DF2": 0.17, "r²SCAN+rVV10": 0.16, "optB88-vdW": 0.25, "RPBE": 0.39, "range": "0.23 eV, 95% of their mean size (0.09 eV without RPBE)", "signs": "agree"}, "rates": {"about": "By transition-state theory, at kT/h over the highest in free energy of the top and the two sides, with no tunnelling, diffusion or count of equivalent paths. Where two fragments meet, a constant is per site, and is to be multiplied by both coverages. The adsorbate's atoms vibrate harmonically on a rigid slab, with imaginary modes and those under 50 cm⁻¹ raised to that, which understates the entropy of what is loosely bound.", "°C": [200, 300, 400], "forward": {"rev-vdW-DF2_zero_point_change_to_the_top_eV": -0.1, "rev-vdW-DF2_prefactor_over_the_top_at_300_°C_per_s": "8.1e+12", "log10_rate_constant_per_s": {"rev-vdW-DF2": [1.1, 3.2, 4.7], "r²SCAN+rVV10": [0.2, 2.5, 4.1], "optB88-vdW": [0.4, 2.6, 4.2], "RPBE": [-0.9, 1.6, 3.3], "range": [2.0, 1.6, 1.4], "range_without_RPBE": [0.9, 0.7, 0.6]}}, "backward": {"rev-vdW-DF2_zero_point_change_to_the_top_eV": 0.0, "rev-vdW-DF2_prefactor_over_the_top_at_300_°C_per_s": "6.2e+12", "log10_rate_constant_per_s": {"rev-vdW-DF2": [1.8, 3.7, 5.1], "r²SCAN+rVV10": [0.9, 3.0, 4.5], "optB88-vdW": [1.9, 3.8, 5.2], "RPBE": [2.2, 4.0, 5.4], "range": [1.3, 1.0, 0.9], "range_without_RPBE": [1.0, 0.8, 0.7]}}, "from_the_gas": {"about": "Of an ideal gas that is trapped at every collision, and then either leaves or takes this step, on 15 sites a nm².", "collisions_per_site_and_s_at_10_Pa": [16000.0, 14000.0, 13000.0], "log10_chance_per_collision": {"rev-vdW-DF2": [0.0, 0.0, 0.0], "r²SCAN+rVV10": [0.0, 0.0, 0.0], "optB88-vdW": [0.0, 0.0, 0.0], "RPBE": [0.0, -0.3, -0.6], "range": [0.0, 0.3, 0.6], "range_without_RPBE": [0.0, 0.0, 0.0]}}}, "in_rev-vdW-DF2": {"apart": {"C2H2*": "C to 1 Si and 1 Ti (×2)", "CH*": "C to 2 Si and 2 Ti"}, "along_the_path": {"before": {"eV_against_the_top_on_the_structures_mesh": -0.28, "parting_C1–C3_Å": 1.59, "bonded": "C to 2 Si and 1 Ti; C to 2 Si and 2 Ti"}, "top": {"eV_against_the_top_on_the_structures_mesh": 0.0, "parting_C1–C3_Å": 2.08, "bonded": "C to 2 Si and 1 Ti; C to 2 Si and 2 Ti"}, "after": {"eV_against_the_top_on_the_structures_mesh": -0.42, "parting_C1–C3_Å": 2.74, "bonded": "C to 2 Si and 1 Ti; C to 2 Si and 2 Ti"}}, "at_the_top": {"bonds_to_the_slab_Å": {"C1–Si(s)": [1.89, 1.94], "C1–Ti(s)": [2.2], "C3–Si(s)": [1.95, 1.99], "C3–Ti(s)": [2.24, 2.38]}, "own_bonds_Å": {"C1–H2": 1.09, "C3–H4": 1.1}, "bader_charge_e": -2.72, "bader_charges_e": {"C1": -1.44, "H2": 0.07, "C3": -1.42, "H4": 0.07}, "work_function_eV": {"clean": 4.68, "with_it": 4.46}, "d_band_centre_of_the_bonded_atoms_when_clean_eV": 1.08, "largest_move_of_a_slab_atom_Å": 0.63, "wavenumbers_cm-1": "325i 261 429 469 532 568 698 756 858 899 2970 3071", "structure_Å": "C1 0.00 0.00 0.69; H2 -0.30 -0.25 1.71; C3 1.67 -1.16 0.28; H4 1.88 -1.45 1.32; Ti(s) -0.15 -1.39 -1.01; Si(s) -1.12 0.91 -0.61; Si(s) 1.66 0.78 0.26; Ti(s) 2.88 -0.65 -1.71; Si(s) 1.84 -2.88 -0.71"}}, "notes": ["No barrier was sought between the gas and its adsorbed state."], "run_times": ["a search for a fragment's poses with the learned potential PET-MAD (76 atoms): 143 s on 16 vCPUs (AMD EPYC).", "a search for a step's saddles with the learned potential PET-MAD (76 atoms): 693 s on 16 vCPUs (AMD EPYC).", "rev-vdW-DF2 search for a saddle and its ends in our DFT code, with the learned potential PET-MAD choosing the steps (76 atoms): 614 s on 16 vCPUs (AMD EPYC).", "rev-vdW-DF2 relaxation of a slab in our DFT code (72 atoms): 25 s on 16 vCPUs (AMD EPYC).", "rev-vdW-DF2 single point on a slab in our DFT code, with a search for lower electronic states, 3 runs (72 to 76 atoms): 15 to 335 s each on 16 vCPUs (AMD EPYC).", "r²SCAN+rVV10 single point on a slab in our DFT code, with a search for lower electronic states, 2 runs (72 to 76 atoms): 68 to 119 s each on 16 vCPUs (AMD EPYC).", "optB88-vdW single point on a slab in our DFT code, with a search for lower electronic states, 2 runs (72 to 76 atoms): 23 to 40 s each on 16 vCPUs (AMD EPYC).", "RPBE single point on a slab in our DFT code, with a search for lower electronic states, 2 runs (72 to 76 atoms): 31 to 41 s each on 16 vCPUs (AMD EPYC).", "searches for saddles and their ends with a learned potential, and not DFT (76 atoms): 14 s on one shared H100.", "rev-vdW-DF2 force constants of an adsorbate by finite differences in our DFT code (76 atoms): 267 s on 16 vCPUs (AMD EPYC)."]}